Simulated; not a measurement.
{"formula": "K2Nd2PaSe6", "space_group": "C2/m", "property": "Bader charges", "method": {"name": "r²SCAN+rVV10, with Bader's analysis of the density", "program": "our DFT code", "known_error": "In our tests on ten compounds of lanthanides with 4f in the core, our DFT code's charge on the lanthanide was 0.03 to 0.08 e higher than VASP's, and no other element's differed by more."}, "notes": ["A Bader charge is not an oxidation state: in a salt it's usually smaller, and in an alloy it also counts how the atoms share the space.", "Our own script averages the atoms' charges, and gives any maximum of the density on a bond between two like atoms of a non-metal or metalloid to those atoms.", "The values leave out spin–orbit coupling.", "The remaining notes are on the crystal's structure and ground state.", "Few compounds of Pa have been made, so a missing competing phase is likelier than usual.", "Nd is calculated as trivalent, with its 4f electrons held in the core, so their moment and levels are left out. Its PAW file is pslibrary's, regenerated with an added f projector that was set by agreement with VASP.", "A partly filled 5f shell has several states in r²SCAN, and a calculation can end in one that is up to 0.1 eV per atom above the lowest, with another gap and another ranking of the magnetic orders.", "r²SCAN puts the filled 5f levels of protactinium too high and the empty ones too low, so the real gap may be much wider than r²SCAN's.", "The ground state's values with spin–orbit coupling are our DFT code's without it, plus the changes that VASP finds in r²SCAN, since our DFT code can't add it with our PAW files that hold 4f electrons in the core.", "r²SCAN+rVV10 can choose the wrong magnetic order, or give one to a crystal that really has none."], "caution": "The crystal's structure or ground state is in some doubt; see the notes after the results.", "structure": {"cell": {"a": 7.398, "b": 12.747, "c": 8.037, "beta": 108.1}, "sites": [["K", "4g", 0, 0.1692, 0], ["Nd", "4h", 0, 0.334, 0.5], ["Pa", "2c", 0, 0, 0.5], ["Se", "4i", 0.2515, 0, 0.2913], ["Se", "8j", 0.2323, 0.1624, 0.7091]], "relaxed_in": "r²SCAN+rVV10", "starting_structure": "a calculated one from the Alexandria database"}, "values": {"mean_charges_e": {"K": 0.82, "Nd": 1.88, "Pa": 2.11, "Se": -1.25}, "mean_basin_volumes_Å3": {"K": 22.3, "Nd": 20.1, "Pa": 21.4, "Se": 40.9}}, "ground_state": {"method": "r²SCAN+rVV10", "program": "our DFT code", "energy_above_hull_meV_per_atom": 23, "magnetic_order_without_4f_moments": "ferromagnetic", "kind_of_order_is_decided_in_this_method": false}, "notes_on_the_results": {"notes": ["The basins leave out 2% of the cell, where the density is under 0.001 electrons per bohr³.", "The remaining notes are on the crystal's structure and ground state.", "The ground state's moments on protactinium are the spins alone, without the orbital moments that spin–orbit coupling brings. The real moments on protactinium, and their order, may be quite different, or they may vanish.", "The magnetic order is undecided, since the lowest states are too close to rank with confidence."]}, "run_times": {"this_property": ["Our DFT code, r²SCAN+rVV10 single point with Bader charges (11 atoms, 108 k-points, spin-polarised): 67 s on 16 vCPUs (Intel Xeon)."]}}